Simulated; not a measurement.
{"formula": "Sr(SH)2·2H2O", "space_group": "C2/m", "property": "Bader charges", "method": {"name": "r²SCAN+rVV10, with Bader's analysis of the density", "program": "our DFT code", "known_error": "In our tests on over 100 crystals, our DFT code's and VASP's mean charges of an element differed by 0.01 e in the median, and by about 0.3 e at most, in perchlorates, where our DFT code's match a calculation with all the electrons."}, "notes": ["Sites are numbered by element in the order of the structure's list, and are given only where an element's atoms differ by 0.05 e or more.", "A Bader charge is not an oxidation state: in a salt it's usually smaller, and in an alloy it also counts how the atoms share the space.", "Our own script averages the atoms' charges, and gives any maximum of the density on a bond between two like atoms of a non-metal or metalloid to those atoms.", "The remaining notes are on the crystal's structure and ground state.", "The gap in r²SCAN+rVV10 is typically 20 to 30% too narrow, by our tests."], "structure": {"cell": {"a": 11.5, "b": 4.629, "c": 5.824, "beta": 114.69}, "sites": [["Sr", "2a", 0, 0, 0], ["O", "4i", 0.1533, 0, 0.4696], ["H", "4i", 0.5015, 0, 0.3306], ["H", "8j", 0.1601, 0.1659, 0.5786], ["S", "4i", 0.3795, 0, 0.1543]], "relaxed_in": "r²SCAN+rVV10", "starting_structure": "a calculated one from the Alexandria database"}, "values": {"mean_charges_e": {"Sr": 1.63, "O": -1.26, "H": 0.37, "S": -0.66}, "charges_of_unlike_sites_e": {"H1": -0.08, "H2": 0.6}, "mean_basin_volumes_Å3": {"Sr": 19.1, "O": 19.0, "H": 3.6, "S": 31.2}}, "ground_state": {"method": "r²SCAN+rVV10", "program": "our DFT code", "energy_above_hull_meV_per_atom": 24, "magnetic_order": "none"}, "run_times": {"this_property": ["Our DFT code, r²SCAN+rVV10 single point with Bader charges (11 atoms, 315 k-points): 4 s on 16 vCPUs (AMD EPYC)."]}}